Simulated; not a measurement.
{"formula": "Zr3VCo8", "space_group": "R3m", "property": "plasma frequency and Fermi velocity", "method": {"name": "r²SCAN", "program": "The DFT code and BoltzTraP2 26.3.1", "known_error": "In our tests on 28 metals, its plasma frequencies missed the measured ones by 13% in the median and were mostly too high, most of all in the magnets Fe and FeSn, at 1.7 and 2.6 times the measured."}, "notes": ["BoltzTraP2 interpolated the bands from 396 irreducible k-points. The sums over the Fermi surface are at 300 K, without spin–orbit coupling. The plasma frequency is Drude's, unscreened. All electrons are taken to have one mean free path λ, which isn't calculated. Correlations that make electrons heavier are left out.", "These are the figures of the magnetic order that is given, and can change much with that order.", "The remaining notes are on the crystal's structure and ground state.", "r²SCAN puts the magnetic metals Cr, Fe and Co too low in energy beside many of their compounds, so one that has been made can seem unstable, most of all where that element is among its competing phases.", "r²SCAN can give a metal moments that are too large, or that the real one lacks, and can choose the wrong order."], "values": {"plasma_frequency_eV": 2.71, "rms_fermi_velocity_1e5_m_per_s": 1.98, "resistivity_times_mean_free_path_1e-16_ohm_m2": 14.8, "lowest_plasma_frequency_eV": 2.71, "highest_plasma_frequency_eV": 2.72, "resistivity_times_mean_free_path_along_best_axis_1e-16_ohm_m2": 14.2, "resistivity_times_mean_free_path_along_worst_axis_1e-16_ohm_m2": 15.1, "spin_polarisation_of_current_percent": 10}, "structure": {"cell": {"a": 4.848, "c": 23.82}, "sites": [["Zr", "3a", 0, 0, 0], ["Zr", "3a", 0, 0, 0.1283], ["Zr", "3a", 0, 0, 0.5111], ["V", "3a", 0, 0, 0.6312], ["Co", "3a", 0, 0, 0.3169], ["Co", "3a", 0, 0, 0.8175], ["Co", "9b", 0.1674, 0.8326, 0.4003], ["Co", "9b", 0.1673, 0.8327, 0.9008]], "relaxed_in": "r²SCAN", "starting_structure": "a calculated one from the Alexandria database"}, "ground_state": {"method": "r²SCAN", "program": "dft", "energy_above_hull_meV_per_atom": 59, "magnetic_order": "ferromagnetic"}, "notes_on_the_results": {"notes": ["The plasma frequency is 2.71 eV in the ab plane and 2.72 along c, with a root mean square of 2.71.", "The resistivity times λ is 15.1 × 10⁻¹⁶ Ω m² in the ab plane and 14.2 along c, with a harmonic mean of 14.8.", "The mean plasma frequency is 2.01 eV for the majority spin and 1.82 eV for the minority spin, which add in squares. In these sums the two spins have 0.42 and 0.54 states per eV and atom, with root-mean-square velocities of 2.22 and 1.78 × 10⁵ m/s. With one relaxation time, the current's spin polarisation is 10%, in favour of the majority spin."]}, "run_times": {"this_property": ["r²SCAN single point with band energies, 6 runs (12 atoms, 500 k-points, spin-polarised): from 15 s (bands at 58 k-points) to 81 s (bands at 320 k-points) on 16 vCPUs, summing to 3.9 min.", "BoltzTraP2, band interpolation and Boltzmann transport, 3 runs (12 atoms, 22 bands): from 6 s (58 irreducible k-points) to 7 s (396 irreducible k-points) on 4 vCPUs (Intel Xeon), summing to 20 s.", "Together these used 64 vCPU-minutes."]}}